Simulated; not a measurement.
{"formula": "CoSnS", "space_group": "Pmn2_1", "property": "plasma frequency and Fermi velocity", "method": {"name": "r²SCAN", "program": "The DFT code and BoltzTraP2 26.3.1", "known_error": "In our tests on 28 metals, its plasma frequencies missed the measured ones by 13% in the median and were mostly too high, most of all in the magnets Fe and FeSn, at 1.7 and 2.6 times the measured."}, "notes": ["BoltzTraP2 interpolated the bands from 340 irreducible k-points. The sums over the Fermi surface are at 300 K, without spin–orbit coupling. The plasma frequency is Drude's, unscreened. All electrons are taken to have one mean free path λ, which isn't calculated. Correlations that make electrons heavier are left out.", "The remaining notes are on the crystal's structure and ground state.", "r²SCAN puts the magnetic metals Cr, Fe and Co too low in energy beside many of their compounds, so this crystal's energy above the hull may be too high."], "values": {"plasma_frequency_eV": 3.03, "rms_fermi_velocity_1e5_m_per_s": 3.81, "resistivity_times_mean_free_path_1e-16_ohm_m2": 21.5, "lowest_plasma_frequency_eV": 1.91, "highest_plasma_frequency_eV": 4.41, "resistivity_times_mean_free_path_along_best_axis_1e-16_ohm_m2": 11.6, "resistivity_times_mean_free_path_along_worst_axis_1e-16_ohm_m2": 47.0}, "structure": {"cell": {"a": 3.263, "b": 5.163, "c": 5.931}, "sites": [["Co", "2a", 0, 0.1923, 0], ["Sn", "2a", 0, 0.4434, 0.365], ["S", "2a", 0, 0.0474, 0.6378]], "relaxed_in": "r²SCAN", "starting_structure": "a calculated one from the Alexandria database"}, "ground_state": {"method": "r²SCAN", "program": "dft", "energy_above_hull_meV_per_atom": 48, "magnetic_order": "none"}, "notes_on_the_results": {"notes": ["The plasma frequency is 4.41 eV along a, 2.11 along b and 1.91 along c, with a root mean square of 3.03. On their own k-mesh, these sums have 0.40 states per eV and atom at the Fermi level.", "The resistivity times λ is 11.6 × 10⁻¹⁶ Ω m² along a, 31.1 along b and 47.0 along c, with a harmonic mean of 21.5.", "The remaining notes are on the crystal's structure and ground state.", "Another structure of this formula, one built by analogy with a form of CoGeS, in space group P2_1/c, lies 44 meV per atom below the crystal."]}, "run_times": {"this_property": ["r²SCAN single point with band energies (6 atoms, 450 k-points, bands at 140 k-points): 21 s on 4 vCPUs (AMD EPYC).", "r²SCAN single point with band energies, 2 runs (6 atoms, 450 k-points): 10 s (bands at 340 k-points) and 13 s (bands at 320 k-points) on 16 vCPUs (AMD EPYC).", "BoltzTraP2, band interpolation and Boltzmann transport, 2 runs (6 atoms, 4 bands): 3 s (140 irreducible k-points) and 4 s (340 irreducible k-points) on 4 vCPUs (Intel Xeon).", "Together these used 8.0 vCPU-minutes."]}}